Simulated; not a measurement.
{"step": "MoO2I2* + H* → MoO2I* + HI*", "face": "Mo(321)", "about": "Part of a network of reactions for the thermal atomic layer deposition of Mo on itself. The slab was cut from the crystal at rev-vdW-DF2's lattice (a = 3.149 Å), and is 8.2 Å thick, with its lowest 45% of atoms held. It has narrow (110) terraces, between close-packed steps. In rev-vdW-DF2's tests of this slab with Cl, CO and an adatom, a finer k-mesh than the energies' moved an energy of adsorption by up to 0.02 eV (0.9%), a wider cell (where the site was the same) by 0.010 eV (0.5%), and more held layers by 0.007 eV (0.4%), where the percentages are of those energies' mean size.", "method": "Plane-wave PAW DFT in our DFT code. rev-vdW-DF2 made the structures and vibrations, from starts that learned potentials proposed, and r²SCAN+rVV10, optB88-vdW and RPBE are single points on those structures. optB88-vdW is close kin to rev-vdW-DF2, so their agreement shows little, and RPBE has no dispersion, so it binds large fragments too weakly. A star marks what is adsorbed. Each fragment is alone in its cell on a clean face, where a film that grows is crowded and rough. Energies are electronic, with no zero-point energy unless they say so. The slab is Mo66, with its lowest 30 atoms held, in a cell of 1.11 nm² by 25 Å, with a dipole correction. Its k-mesh is 2×2 shifted for structures and 3×3 for energies, which are extrapolated from a Gaussian smearing of 0.2 eV. Each energy had a search for lower electronic states. rev-vdW-DF2's also tested for a magnet, and the other methods have spin only where it found one. Wavenumbers are with the slab held still, so by the reduced mass the stretch of a bond to one of its atoms is too low, by up to about half where that atom is much the lighter. Reactants and products are each at their lowest found, and apart, from runs that aren't among those timed here. For a metal complex that any cycle doses, a whole silane, H2, O2, O3 and N2O, that is only among the forms in which it lands from the gas. Atoms count as bonded within 1.22 times the sum of their covalent radii plus 0.1 Å, and hollows of different stacking aren't told apart.", "search": "The learned potential PET-MAD began 36 scans and 80 guesses with the bonds half made, and refined the lowest. Another learned potential climbed from 32 copies of the lowest tops. DFT tried 2 of the lowest paths, and a lower one may exist. Moves between sites and conformers are taken to be faster than the step. One calculator jumped between all these structures, which is the likely cause of any warning on its trajectory's energy.", "known_errors": ["Against 15 barriers of small molecules on Ru, Rh, Ir and NiAl, derived from measurements (three are those of functionals that match molecular beams, one of them RPBE), the mean absolute error was 0.41 eV (46% of the mean size) in rev-vdW-DF2, 0.50 (55%) in r²SCAN+rVV10, 0.35 (39%) in optB88-vdW and 0.16 (18%) in RPBE. On average rev-vdW-DF2 put the 7 from the gas 0.56 eV (77%) too low, the 5 splittings on the surface 0.29 eV (31%) too low and the 3 recombinations 0.28 eV (22%) too high. In rev-vdW-DF2, 29 differences between them of over 0.2 eV (0.87 on average) were 58% off, and 86% had the right sign. So rev-vdW-DF2 missed our pass mark (0.2 eV and 25%, with differences under 50% off and 85% right in sign). RPBE met it. Trends between faces are barely tested. No measured case had a halogen, a precursor or a large ligand, or was on Mo or a silicide.", "In all 26 whole reactions that were checked against tabulated enthalpies (of metal halides, carbonyls and RuO₄), all four methods put the way from the gaseous precursor to the film too far uphill, by a mean 1.6 to 1.9 eV a molecule (47% to 57% of the mean size). Their spread doesn't show this error, and how it's shared among the steps is unknown.", "A random 162 steps were searched again on PET-MAD alone, about three times as hard and from another seed. In rev-vdW-DF2 its top was over 0.1 eV lower (about 14% of a typical barrier) in 24, and that much higher in 11. Only 10 of the lower ones were converged saddles that lead to the products, and those were at most 0.5 eV lower.", "As a test of the program alone, VASP made r²SCAN+rVV10 single points on the same structures for 1099 steps of smaller fragments without spin. Its barriers differed from our DFT code's by a mean 0.004 eV (0.6% of their mean size), and by at most 0.03."], "outcome": "On the lowest proposed path DFT couldn't converge this step's saddle, so the barrier is only an estimate, which may be too high or too low. The top is no stationary point: DFT relaxed it with its reacting coordinates held where PET-MAD's path was highest, and with springs on any other bond within the adsorbate that was about to part. ", "reaction_energy_eV": {"rev-vdW-DF2": 2.28, "r²SCAN+rVV10": 2.53, "optB88-vdW": 2.27, "RPBE": 2.22, "range": "0.31 eV, 13% of their mean size (0.26 eV without RPBE)", "signs": "agree"}, "in_rev-vdW-DF2": {"apart": {"MoO2I2*": "Mo to 6 Mo; I to 1 Mo; I to 3 Mo; O to 3 Mo; O to 2 Mo", "H*": "H to 2 Mo", "MoO2I*": "Mo to 5 Mo; I to 3 Mo; O to 2 Mo; O to 3 Mo", "HI*": "I to 2 Mo"}, "at_the_top": {"bonds_to_the_slab_Å": {"Mo1–Mo(s)": [2.51, 2.53, 2.7, 3.07], "I2–Mo(s)": [2.72, 2.9], "I3–Mo(s)": [2.83], "O4–Mo(s)": [1.98, 2.07], "O5–Mo(s)": [2.07, 2.12, 2.23], "H6–Mo(s)": [1.87]}, "own_bonds_Å": {"Mo1–I3": 2.79, "Mo1–O4": 2.21, "Mo1–O5": 2.04, "I2–H6": 1.74}, "bader_charge_e": -2.23, "bader_charges_e": {"Mo1": 0.75, "I2": -0.13, "I3": -0.43, "O4": -1.06, "O5": -1.12, "H6": -0.23}, "work_function_eV": {"clean": 4.45, "with_it": 4.44}, "d_band_centre_of_the_bonded_atoms_when_clean_eV": -0.18, "largest_move_of_a_slab_atom_Å": 0.18, "wavenumbers_cm-1": "537i 25 29 34 69 98 101 119 169 198 229 263 350 417 496 522 978 1338"}}, "notes": ["In rev-vdW-DF2, r²SCAN+rVV10, optB88-vdW, RPBE the top lies below the reactants or the products, so the barrier is only the rise to the higher of those."], "run_times": ["a search for a fragment's poses with the learned potential PET-MAD (71 atoms): 1,011 s on 16 vCPUs (AMD EPYC).", "a search for a step's saddles with the learned potential PET-MAD (72 atoms): 784 s on 16 vCPUs (AMD EPYC).", "rev-vdW-DF2 search for a saddle and its ends in our DFT code, with the learned potential PET-MAD choosing the steps, 2 runs (72 atoms): 481 to 880 s each on 16 vCPUs (AMD EPYC).", "rev-vdW-DF2 relaxation of a slab in our DFT code (66 atoms): 29 s on 16 vCPUs (AMD EPYC).", "rev-vdW-DF2 single point on a slab in our DFT code, with a search for lower electronic states, 3 runs (66 to 72 atoms): 16 to 336 s each on 16 vCPUs (AMD EPYC).", "r²SCAN+rVV10 single point on a slab in our DFT code, with a search for lower electronic states, 2 runs (66 to 72 atoms): 117 to 513 s each on 16 vCPUs (AMD EPYC, Intel Xeon).", "optB88-vdW single point on a slab in our DFT code, with a search for lower electronic states, 2 runs (66 to 72 atoms): 36 to 81 s each on 16 vCPUs (AMD EPYC, Intel Xeon).", "RPBE single point on a slab in our DFT code, with a search for lower electronic states, 2 runs (66 to 72 atoms): 34 to 84 s each on 16 vCPUs (AMD EPYC, Intel Xeon).", "searches for saddles and their ends with a learned potential, and not DFT (72 atoms): 10 s on one shared H100.", "rev-vdW-DF2 force constants of an adsorbate by finite differences in our DFT code (72 atoms): 520 s on 16 vCPUs (AMD EPYC)."]}